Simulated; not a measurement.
{"formula": "Co6NiAs4", "space_group": "P-6m2", "property": "Bader charges", "method": {"name": "r²SCAN, with Bader's analysis of the density", "program": "our DFT code", "known_error": "In our tests on over 100 crystals, our DFT code's and VASP's mean charges of an element differed by 0.01 e in the median, and by about 0.3 e at most, in perchlorates, where our DFT code's match a calculation with all the electrons."}, "notes": ["Sites are numbered by element in the order of the structure's list, and are given only where an element's atoms differ by 0.05 e or more.", "A Bader charge is not an oxidation state: in a salt it's usually smaller, and in an alloy it also counts how the atoms share the space.", "Our own script averages the atoms' charges, and gives any maximum of the density on a bond between two like atoms of a non-metal or metalloid to those atoms.", "Electrons between the atoms, as in an electride, count as an atom's unless the density has a maximum there.", "The remaining notes are on the crystal's structure and ground state.", "r²SCAN puts the magnetic metals Cr, Fe and Co too low in energy beside many of their compounds, so one that has been made can seem unstable, most of all where that element is among its competing phases.", "r²SCAN can give a metal moments that are too large, or that the real one lacks, and can choose the wrong order."], "structure": {"cell": {"a": 6.823, "c": 3.361}, "sites": [["Co", "3j", 0.538, 0.462, 0], ["Co", "3k", 0.1992, 0.8008, 0.5], ["Ni", "1a", 0, 0, 0], ["As", "1c", "1/3", "2/3", 0], ["As", "3k", 0.8254, 0.1746, 0.5]], "relaxed_in": "r²SCAN", "starting_structure": "a calculated one from the Alexandria database"}, "values": {"mean_charges_e": {"Co": 0.17, "Ni": 0.34, "As": -0.34}, "charges_of_unlike_sites_e": {"Co1": 0.25, "Co2": 0.09, "As1": -0.4, "As2": -0.31}, "mean_basin_volumes_Å3": {"Co": 10.6, "Ni": 12.0, "As": 14.9}}, "ground_state": {"method": "r²SCAN", "program": "our DFT code", "energy_above_hull_meV_per_atom": 130, "magnetic_order": "ferrimagnetic"}, "run_times": {"this_property": ["Our DFT code, r²SCAN single point with Bader charges (11 atoms, 960 k-points, spin-polarised): 93 s on 16 vCPUs (Intel Xeon)."]}}